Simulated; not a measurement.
{"formula": "CsCaBiI6", "space_group": "P312", "property": "orbital make-up of the electronic states", "method": {"name": "r²SCAN+rVV10, with Löwdin's projections of the states", "program": "our DFT code", "known_error": "In our tests on 61 crystals, our DFT code and VASP agreed within 0.05 eV on a centre and 1 point on a share nine times in ten, but another choice of orbitals often changes a share by 10 to 60% of itself, and typically moves a centre by 0.1 eV, or by 0.3 for an early metal's d and 0.7 for a metal's p."}, "notes": ["Our DFT code projects the states on free atoms' orbitals, made orthogonal by Löwdin's method, and our own script averages over energy, so counts and shares are approximate.", "A shell's centre is the mean energy of the middle 80% of its filled states, over all its element's atoms, and its marks are the means around their 10% and 90% points. Its count includes its share of the bonds, so a formally empty shell has one too.", "Energies are from the valence-band top, and states are counted down to −17 eV. A shell may have gaps between its marks, so its centre is a mean and needn't be a level. Weight in a distant band can pull a mark far out, and the centre too.", "The shares of the highest filled and the lowest empty state are means over any states that are degenerate with them. Those within 0.3 eV can differ, since a flatter band nearby can outweigh that state.", "The rest of the states lies in shells that aren't named, such as most elements' outer s, or in no orbital, as between the atoms. Most metals' empty p shells aren't projected on, so their neighbours' counts and shares take in part of that weight.", "The empty d shell of Ca is projected on for the shares, and not for the counts.", "The empty d shell of Cs isn't projected on, so the other atoms' shares take in part of that weight.", "The d shell of Ca is wide enough to take in part of the neighbours' states, so its weight in the filled states can be too high.", "These states are calculated without spin–orbit coupling, which would split Bi 6p, Cs 5p and I 5p.", "The remaining notes are on the crystal's structure and ground state.", "Without spin–orbit coupling, the gap in r²SCAN+rVV10 of a compound of Pb, Bi or Po can be far wider than the real one, as it is in PbTe and Bi₂Te₃.", "With spin–orbit coupling a gap in r²SCAN+rVV10 is usually too narrow, so it needn't be nearer the real one than the gap without."], "structure": {"cell": {"a": 8.037, "c": 8.001}, "sites": [["Cs", "1a", 0, 0, 0], ["Ca", "1d", "1/3", "2/3", 0.5], ["Bi", "1f", "2/3", "1/3", 0.5], ["I", "6l", 0.3823, 0.0031, 0.7286]], "relaxed_in": "r²SCAN+rVV10", "starting_structure": "a guess, made by putting other elements into a known structure and scaling its cell"}, "values": {"filled_shells": {"Cs 5p": {"electrons_per_atom": 6.0, "centre_eV": -7.08, "lower_mark_eV": -7.1, "upper_mark_eV": -7.0}, "Bi 6s": {"electrons_per_atom": 2.0, "centre_eV": -9.87, "lower_mark_eV": -12.2, "upper_mark_eV": -4.1}, "Bi 6p": {"electrons_per_atom": 2.3, "centre_eV": null, "lower_mark_eV": null, "upper_mark_eV": -2.3}, "I 5p": {"electrons_per_atom": 5.5, "centre_eV": -0.97, "lower_mark_eV": -2.5, "upper_mark_eV": -0.2}}, "shares_within_0.3_eV_of_the_valence_band_top_percent": {"I 5p": 95, "Bi 6s": 3, "Ca 3d": 1, "the rest": 1}, "shares_within_0.3_eV_of_the_conduction_band_bottom_percent": {"Bi 6p": 57, "I 5p": 29, "Ca 3d": 3, "the rest": 11}, "shares_of_the_highest_filled_state_percent": {"I 5p": 92, "Bi 6s": 7, "the rest": 1}, "shares_of_the_lowest_empty_state_percent": {"Bi 6p": 58, "I 5p": 27, "Ca 3d": 3, "the rest": 12}}, "ground_state": {"method": "r²SCAN+rVV10", "program": "our DFT code", "energy_above_hull_meV_per_atom": 52, "magnetic_order": "none"}, "notes_on_the_results": {"notes": ["Part of Bi 6p lies far down, among the s bands, which pull its lower mark down to −9.6 eV, and can pull its centre too, which comes out at −3.17 eV, so neither is given as a value.", "The highest energy at which Cs 5p holds most of the states is −7.01 eV, and the next band begins 4.15 eV above that."]}, "run_times": {"this_property": ["Our DFT code, r²SCAN+rVV10 single point with density of states, 2 runs (9 atoms, 48 k-points, 448-point k-mesh for the density of states): 56 to 61 s each on 16 vCPUs (Intel Xeon).", "Of these, the runs added for the analysis of the shells (methods run: r²SCAN+rVV10) used 16 vCPU-minutes.", "Of these, the runs added for the analysis of the band edges (methods run: r²SCAN+rVV10) used 15 vCPU-minutes.", "A calculation may also rest on runs that weren't added for it."]}}